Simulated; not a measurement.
{"formula": "Li3SbS4", "space_group": "Pmn2_1", "property": "Bader charges", "method": {"name": "r²SCAN, with Bader's analysis of the density", "program": "our DFT code", "known_error": "In our tests on over 100 crystals, our DFT code's and VASP's mean charges of an element differed by 0.01 e in the median, and by about 0.3 e at most, in perchlorates, where our DFT code's match a calculation with all the electrons."}, "notes": ["A Bader charge is not an oxidation state: in a salt it's usually smaller, and in an alloy it also counts how the atoms share the space.", "Our own script averages the atoms' charges, and gives any maximum of the density on a bond between two like atoms of a non-metal or metalloid to those atoms.", "The values leave out spin–orbit coupling.", "The remaining notes are on the crystal's structure and ground state.", "The gap in r²SCAN is typically 20 to 30% too narrow, by our tests."], "structure": {"cell": {"a": 7.972, "b": 6.857, "c": 6.423}, "sites": [["Li", "2a", 0, 0.155, 0], ["Li", "4b", 0.2463, 0.3265, 0.4953], ["Sb", "2a", 0, 0.828, 0.4925], ["S", "2a", 0, 0.1496, 0.6155], ["S", "2a", 0, 0.8199, 0.1269], ["S", "4b", 0.2407, 0.6669, 0.6135]], "relaxed_in": "r²SCAN", "starting_structure": "a calculated one from the Materials Project"}, "values": {"mean_charges_e": {"Li": 0.89, "Sb": 1.71, "S": -1.09}, "mean_basin_volumes_Å3": {"Li": 3.7, "Sb": 18.9, "S": 36.4}}, "ground_state": {"method": "r²SCAN", "program": "our DFT code", "energy_above_hull_meV_per_atom": 0, "magnetic_order": "none"}, "run_times": {"this_property": ["Our DFT code, r²SCAN single point with Bader charges (16 atoms, 120 k-points): 37 s on 4 vCPUs (Intel Xeon)."]}}